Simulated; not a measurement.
{"step": "cyclo[CH2CH2CHCHCH]* → CpH* + H*", "abbreviations": {"CpH": "cyclopentadiene, C5H6"}, "face": "Ir(111)", "about": "Part of a network of reactions for the thermal atomic layer deposition of Ir on itself. The slab was cut from the crystal at rev-vdW-DF2's lattice (a = 3.859 Å), and is 11.1 Å thick, with its lowest 67% of atoms held. In rev-vdW-DF2's tests of this slab with Cl, CO and an adatom, a finer k-mesh than the energies' moved an energy of adsorption by up to 0.02 eV (1.0%), a wider cell (where the site was the same) by 0.05 eV (2.3%), and more held layers by 0.06 eV (2.9%), where the percentages are of those energies' mean size.", "method": "Plane-wave PAW DFT in our DFT code. rev-vdW-DF2 made the structures and vibrations, from starts that learned potentials proposed, and r²SCAN+rVV10, optB88-vdW and RPBE are single points on those structures. optB88-vdW is close kin to rev-vdW-DF2, so their agreement shows little, and RPBE has no dispersion, so it binds large fragments too weakly. A star marks what is adsorbed. Each fragment is alone in its cell on a clean face, where a film that grows is crowded and rough. Energies are electronic, with no zero-point energy unless they say so. The slab is Ir96, with its lowest 64 atoms held, in a cell of 1.03 nm² by 27.5 Å, with a dipole correction. Its k-mesh is 2×2 shifted for structures and 3×3 shifted for energies, which are extrapolated from a Gaussian smearing of 0.2 eV. Each energy had a search for lower electronic states. rev-vdW-DF2's also tested for a magnet, and the other methods have spin only where it found one. Wavenumbers are with the slab held still, so by the reduced mass the stretch of a bond to one of its atoms is too low, by up to about half where that atom is much the lighter. Reactants and products are each at their lowest found, and apart, from runs that aren't among those timed here. Atoms count as bonded within 1.22 times the sum of their covalent radii plus 0.1 Å, and hollows of different stacking aren't told apart.", "search": "The learned potential PET-MAD began 18 scans and 40 guesses with the bonds half made, and refined the lowest, which it also tried at 24 other places. Another learned potential climbed from 32 copies of the lowest tops. DFT tried 3 of the lowest paths, and a lower one may exist. Moves between sites and conformers are taken to be faster than the step. One calculator jumped between all these structures, which is the likely cause of any warning on its trajectory's energy.", "known_errors": ["Against 15 barriers of small molecules on Ru, Rh, Ir and NiAl, derived from measurements (three are those of functionals that match molecular beams, one of them RPBE), the mean absolute error was 0.41 eV (46% of the mean size) in rev-vdW-DF2, 0.50 (55%) in r²SCAN+rVV10, 0.35 (39%) in optB88-vdW and 0.16 (18%) in RPBE. On average rev-vdW-DF2 put the 7 from the gas 0.56 eV (77%) too low, the 5 splittings on the surface 0.29 eV (31%) too low and the 3 recombinations 0.28 eV (22%) too high. In rev-vdW-DF2, 29 differences between them of over 0.2 eV (0.87 on average) were 58% off, and 86% had the right sign. So rev-vdW-DF2 missed our pass mark (0.2 eV and 25%, with differences under 50% off and 85% right in sign). RPBE met it. Trends between faces are barely tested. No measured case had a halogen, a precursor or a large ligand, or was on Mo or a silicide.", "A random 162 steps were searched again on PET-MAD alone, about three times as hard and from another seed. In rev-vdW-DF2 its top was over 0.1 eV lower (about 14% of a typical barrier) in 24, and that much higher in 11. Only 10 of the lower ones were converged saddles that lead to the products, and those were at most 0.5 eV lower.", "As a test of the program alone, VASP made r²SCAN+rVV10 single points on the same structures for 1099 steps of smaller fragments without spin. Its barriers differed from our DFT code's by a mean 0.004 eV (0.6% of their mean size), and by at most 0.03."], "outcome": "The top is a saddle that was converged on DFT's forces, with a negative curvature along its mode. DFT relaxations from its two sides gave the structures before and after it. Those could stop at 0.05 eV/Å, so either may be a shelf and no true minimum.", "top_above_the_reactants_eV": {"rev-vdW-DF2": 0.34, "r²SCAN+rVV10": 0.22, "optB88-vdW": 0.48, "RPBE": 0.52, "range": "0.30 eV, 77% of their mean size (0.26 eV without RPBE)"}, "reaction_energy_eV": {"rev-vdW-DF2": -0.51, "r²SCAN+rVV10": -0.65, "optB88-vdW": -0.43, "RPBE": -0.32, "range": "0.33 eV, 69% of their mean size (0.22 eV without RPBE)", "signs": "agree"}, "rates": {"about": "By transition-state theory, at kT/h over the highest in free energy of the top and the two sides, with no tunnelling, diffusion or count of equivalent paths. Where two fragments meet, a constant is per site, and is to be multiplied by both coverages. The adsorbate's atoms vibrate harmonically on a rigid slab, with imaginary modes and those under 50 cm⁻¹ raised to that, which understates the entropy of what is loosely bound.", "°C": [200, 300, 400], "forward": {"rev-vdW-DF2_zero_point_change_to_the_top_eV": -0.13, "rev-vdW-DF2_prefactor_over_the_top_at_300_°C_per_s": "4.1e+12", "log10_rate_constant_per_s": {"rev-vdW-DF2": [10.3, 10.7, 11.1], "r²SCAN+rVV10": [11.5, 11.8, 12.0], "optB88-vdW": [8.8, 9.5, 10.1], "RPBE": [8.4, 9.2, 9.7], "range": [3.1, 2.6, 2.3], "range_without_RPBE": [2.7, 2.3, 1.9]}}, "backward": {"rev-vdW-DF2_zero_point_change_to_the_top_eV": -0.02, "rev-vdW-DF2_prefactor_over_the_top_at_300_°C_per_s": "8.8e+12", "log10_rate_constant_per_s": {"rev-vdW-DF2": [4.0, 5.6, 6.7], "r²SCAN+rVV10": [3.8, 5.5, 6.6], "optB88-vdW": [3.5, 5.2, 6.3], "RPBE": [4.2, 5.7, 6.8], "range": [0.7, 0.5, 0.5], "range_without_RPBE": [0.5, 0.4, 0.4]}}}, "in_rev-vdW-DF2": {"apart": {"cyclo[CH2CH2CHCHCH]*": "C to 1 Ir (×3)", "CpH*": "C to 1 Ir (×4)", "H*": "H to 1 Ir"}, "along_the_path": {"before": {"eV_against_the_top_on_the_structures_mesh": -0.31, "parting_C5–H7_Å": 1.13, "bonded": "C to 1 Ir (×3)"}, "top": {"eV_against_the_top_on_the_structures_mesh": 0.0, "parting_C5–H7_Å": 1.46, "bonded": "C to 1 Ir (×4); H to 1 Ir"}, "after": {"eV_against_the_top_on_the_structures_mesh": -0.64, "parting_C5–H7_Å": 2.55, "bonded": "C to 1 Ir (×4); H to 3 Ir"}}, "at_the_top": {"bonds_to_the_slab_Å": {"C1–Ir(s)": [2.29], "C3–Ir(s)": [2.12], "C5–Ir(s)": [2.33], "H7–Ir(s)": [1.64], "C11–Ir(s)": [2.17]}, "own_bonds_Å": {"C1–C3": 1.48, "C3–C5": 1.53, "C5–C8": 1.53, "C1–C11": 1.44, "C8–C11": 1.52}, "bader_charge_e": -0.01, "bader_charges_e": {"C1": -0.11, "C3": -0.08, "C5": -0.09, "C8": 0.05, "C11": -0.07}, "work_function_eV": {"clean": 5.75, "with_it": 4.55}, "d_band_centre_of_the_bonded_atoms_when_clean_eV": -2.13, "largest_move_of_a_slab_atom_Å": 0.17, "wavenumbers_cm-1": "696i 114 137 162 253 335 420 436 480 626 714 720 837 866 883 893 932 950 964 1014 1043 1124 1155 1170 1224 1252 1288 1334 1411 2047 2876 2944 2962 2988 3000 3072", "structure_Å": "C1 0.00 0.00 2.10; H2 -0.99 0.43 2.33; C3 0.21 -1.47 2.09; H4 -0.45 -2.07 2.72; C5 1.71 -1.64 2.34; H6 1.89 -2.50 3.02; H7 2.81 -2.29 1.62; C8 2.23 -0.30 2.88; H9 3.28 -0.09 2.62; H10 2.14 -0.29 3.98; C11 1.23 0.70 2.32; H12 1.24 1.73 2.68; Ir(s) 1.01 0.66 0.16; Ir(s) -0.35 -1.81 0.07; Ir(s) 2.39 -1.79 0.12"}}, "run_times": ["a search for a fragment's poses with the learned potential PET-MAD (108 atoms): 911 s on 16 vCPUs (AMD EPYC).", "a search for a step's saddles with the learned potential PET-MAD (108 atoms): 904 s on 16 vCPUs (AMD EPYC).", "rev-vdW-DF2 search for a saddle and its ends in our DFT code, with the learned potential PET-MAD choosing the steps, 2 runs (108 atoms): 780 to 1,275 s each on 16 vCPUs (AMD EPYC).", "rev-vdW-DF2 relaxation of a slab in our DFT code (96 atoms): 58 s on 16 vCPUs (AMD EPYC).", "rev-vdW-DF2 single point on a slab in our DFT code, with a search for lower electronic states, 3 runs (96 to 108 atoms): 30 to 748 s each on 16 vCPUs (AMD EPYC).", "r²SCAN+rVV10 single point on a slab in our DFT code, with a search for lower electronic states, 2 runs (96 to 108 atoms): 206 to 356 s each on 16 vCPUs (AMD EPYC).", "optB88-vdW single point on a slab in our DFT code, with a search for lower electronic states, 2 runs (96 to 108 atoms): 52 to 101 s each on 16 vCPUs (AMD EPYC).", "RPBE single point on a slab in our DFT code, with a search for lower electronic states, 2 runs (96 to 108 atoms): 39 to 101 s each on 16 vCPUs (AMD EPYC).", "searches for saddles and their ends with a learned potential, and not DFT (108 atoms): 19 s on one shared H100.", "rev-vdW-DF2 force constants of an adsorbate by finite differences in our DFT code, 2 runs (108 atoms): 1,111 to 1,320 s each on 16 vCPUs (AMD EPYC)."]}